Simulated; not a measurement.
{"formula": "Sc2MgCo2", "space_group": "Immm", "property": "relaxed structure and formation energy", "method": {"name": "r²SCAN", "program": "dft", "known_error": "On magnetic metals in our tests, it missed measured formation enthalpies by 0.08 eV per atom and volumes by 2% on average. Its competing phases and elements may have used any of our builds. Put on one zero, their energies agreed within 0.13 meV per atom in nine of ten, but about one magnetic run in fifty ended in another state."}, "notes": ["A learned potential took the relaxation's first steps, and DFT finished it. No distortion of lower symmetry was looked for, except any that an order of spins or orbitals brings, so the crystal may be unstable against one.", "The hull is built from a list of measured and predicted phases of these elements, in the same method. Most of those were relaxed by a learned potential and then loosely by DFT, which in a few left the potential's cell as it was.", "In our tests the cohesive energies of 22 transition metals missed by 0.4 eV per atom on average, and a compound carries its elements' errors in proportion.", "The states at the Fermi level are averaged over about 0.1 eV.", "The formation energy is relative to hcp Sc (ferromagnetic in r²SCAN, unlike the real metal; the moments lower that metal by about 40 meV per Sc atom), hcp Mg and ferromagnetic fcc Co (lower in r²SCAN than its usual form).", "Our list of phases has no other structure of this formula, so none was compared.", "r²SCAN puts the magnetic metals Cr, Fe and Co too low in energy beside many of their compounds, so one that has been made can seem unstable, most of all where that element is among its competing phases. In our tests, the formation energies of CoSb, Co₂P, Zr₂Co, HfCo₂, FeGe, FeSi and Cr₃Si lay about 0.1 to 0.2 eV per atom above measured ones, but those of Pt's alloys with Cr or Fe (CrPt₃, FePt, FePt₃ and Fe₃Pt) lay about as far below.", "r²SCAN can give a metal moments that are too large, or that the real one lacks, and can choose the wrong order."], "caution": "Some of these results are doubtful; see the notes after them.", "values": {"formation_energy_eV_per_atom": -0.101, "energy_above_hull_meV_per_atom": 137, "cohesive_energy_eV_per_atom": 3.94, "band_gap_eV": 0.0, "states_at_fermi_level_per_eV_per_atom": 0.48, "unenhanced_sommerfeld_coefficient_mJ_per_K2_per_mol_of_atoms": 1.14, "density_g_per_cm3": 4.54, "volume_Å3_per_atom": 16.98, "magnetic_order": "antiferromagnetic", "kind_of_order_is_decided_in_this_method": true, "net_moment_μB_per_formula_unit": 0.0, "dimensions_of_bonding": 3, "is_polar": false, "nearest_neighbours_Å": {"Co–Co": 2.19, "Mg–Co": 2.63, "Sc–Co": 2.74}, "neighbours": {"Sc": "6 Co (2 at 2.74 and 4 at 2.82 Å), 4 Mg (2 at 3.03 and 2 at 3.13 Å) and 5 Sc (1 at 3.13 and 4 at 3.47 Å)", "Mg": "4 Co at 2.63 Å and 8 Sc (4 at 3.03 and 4 at 3.13 Å)", "Co": "1 Co at 2.19 Å, 2 Mg at 2.63 Å and 6 Sc (2 at 2.74 and 4 at 2.82 Å)"}, "lowest_mixture_of_other_formulas": [{"formula": "Sc3MgCo2", "space_group": "P4/mmm", "share_of_atoms": 0.6, "formation_energy_eV_per_atom": -0.259, "structure_is_from": "OQMD"}, {"formula": "ScCo2", "space_group": "Fd-3m", "share_of_atoms": 0.3, "formation_energy_eV_per_atom": -0.275, "structure_is_from": "the Materials Project"}, {"formula": "Mg", "share_of_atoms": 0.1}], "energy_above_that_mixture_meV_per_atom": 137}, "structure": {"cell": {"a": 4.152, "b": 5.416, "c": 7.553}, "sites": [["Sc", "4i", 0, 0, 0.2925], ["Mg", "2b", 0, 0.5, 0.5], ["Co", "4g", 0, 0.2979, 0]], "relaxed_in": "r²SCAN", "before_relaxation": {"source": "a calculated one from the Alexandria database", "space_group": "Immm", "cell": {"a": 4.136, "b": 5.422, "c": 7.516}, "sites": [["Sc", "4i", 0, 0, 0.2907], ["Mg", "2b", 0, 0.5, 0.5], ["Co", "4g", 0, 0.2956, 0]]}}, "notes_on_the_results": {"notes": ["In its magnetic order, a distortion strains the crystal by up to 0.2%, which is averaged out in the structure that is given."]}, "run_times": {"relaxation_and_ground_state": ["The learned potential PET-OMat, first guess at the structure, which DFT may not use (5 atoms): 6 s on 4 vCPUs (AMD EPYC).", "r²SCAN single point, 5 runs: from 8 s (5 atoms, 128 k-points, spin-polarised) to 27 s (5 atoms, 1,152 k-points, spin-polarised) on 4 vCPUs (AMD EPYC), summing to 78 s.", "r²SCAN single point, 8 runs (spin-polarised): from 10 s (10 atoms, 288 k-points, light settings) to 30 s (10 atoms, 600 k-points) on 16 vCPUs (AMD EPYC), summing to 1.9 min.", "r²SCAN relaxation, 2 runs (spin-polarised, 5 steps): 12 s (5 atoms, 576 k-points) and 28 s (10 atoms, 240 k-points) on 16 vCPUs (AMD EPYC).", "r²SCAN single point, 2 runs (spin-polarised, light settings): 62 s (10 atoms, 288 k-points) and 1.8 min (5 atoms, 576 k-points) on 4 vCPUs (AMD EPYC).", "r²SCAN single point (10 atoms, 288 k-points, spin-polarised, light settings): 23 s on 16 vCPUs (AMD EPYC).", "r²SCAN single point with band energies (10 atoms, 600 k-points, bands at 339 k-points, spin-polarised): 38 s on 16 vCPUs (AMD EPYC).", "Together these used 75 vCPU-minutes."]}}